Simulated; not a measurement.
{"formula": "Ta3Mo", "space_group": "Pmma", "property": "electric field gradients and quadrupole couplings", "method": {"name": "r²SCAN", "program": "dft", "known_error": "In our tests on 74 crystals, 83 quadrupole couplings of various elements lay typically 10% from the measured ones, and within 25% four times in five, though small ones can be far off."}, "notes": ["The gradients are for atoms at rest. Vzz is the tensor's principal value of largest size. A coupling is the size of eQVzz/h, for the isotope's tabulated quadrupole moment Q (Stone, IAEA, INDC(NDS)-0833, 2021). A site's number counts its element's sites in the structure's order.", "Spin–orbit coupling is left out, which can move the gradients at and beside Ta. In our tests it moved some heavy elements' by next to nothing, and Bi's in Bi₂Se₃ by over half."], "caution": "Some of these results are doubtful; see the notes after them.", "values": {"sites": {"Ta1": {"Vzz_1e21_V_per_m2": -4.41, "asymmetry": 0.62, "isotope": "181Ta", "quadrupole_coupling_size_MHz": 338, "highest_NQR_line_MHz": 69.5}, "Ta2": {"Vzz_1e21_V_per_m2": 5.16, "asymmetry": 0.5, "isotope": "181Ta", "quadrupole_coupling_size_MHz": 396, "highest_NQR_line_MHz": 82.6}, "Ta3": {"Vzz_1e21_V_per_m2": -1.3, "asymmetry": 0.91, "isotope": "181Ta", "quadrupole_coupling_size_MHz": 99.6, "highest_NQR_line_MHz": 19.4}, "Mo": {"Vzz_1e21_V_per_m2": 0.55, "asymmetry": 0.65, "Vzz_axis": "along c", "isotope": "95Mo", "quadrupole_coupling_size_MHz": 0.293, "highest_NQR_line_MHz": 0.082}}}, "structure": {"cell": {"a": 4.629, "b": 3.248, "c": 9.232}, "sites": [["Ta", "2e", 0.25, 0, 0.1174], ["Ta", "2e", 0.25, 0, 0.6367], ["Ta", "2f", 0.25, 0.5, 0.3798], ["Mo", "2f", 0.25, 0.5, 0.8746]], "relaxed_in": "r²SCAN", "starting_structure": "a calculated one from the Alexandria database"}, "ground_state": {"method": "r²SCAN", "program": "dft", "energy_above_hull_meV_per_atom": 17, "magnetic_order": "none"}, "notes_on_the_results": {"notes": ["At Mo, a coarser mesh of k-points changes the gradient by 25%.", "By Löwdin's projections, Mo's d orbitals hold 5.43 electrons, and dxy + dx²−y² − (dxz + dyz)/2 − dz² is −0.06, with z along the axis of Vzz. These counts move charge from anions to cations, so they compare only between sites with like neighbours, and to about 0.03 electron. A positive imbalance makes Vzz more positive, but uneven p orbitals, which aren't counted, often outweigh it.", "At Ta1, Ta2 and Ta3, a coarser mesh of k-points may change the gradient by up to a quarter, or by 0.04 × 10²¹ V/m² where it is small.", "Where the asymmetry is near 1, Vzz's sign and axis say little.", "The remaining notes are on the crystal's structure and ground state.", "Another structure of this formula, one from Alexandria in space group Immm, lies 9 meV per atom below the crystal."]}, "run_times": {"this_property": ["r²SCAN single point with electric field gradients, 2 runs (8 atoms): 5 s (1,300 k-points) and 37 s (2,808 k-points) on 16 vCPUs.", "r²SCAN single point (8 atoms, 616 k-points): 44 s on 4 vCPUs (Intel Xeon).", "Together these used 14 vCPU-minutes."]}}